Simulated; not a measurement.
{"formula": "C4H8Li2O8", "space_group": "P-1", "property": "surface energy and band edges", "of": {"face": "(0 1 0)", "termination": "half a plane of H, with half a plane of Li at 0.51 Å, O at 0.66 Å, half a plane of H at 1.05 Å and O at 1.37 Å beneath it as cut"}, "method": {"name": "r²SCAN+rVV10 on a slab, with HSE06 for the band edges that are marked so", "program": "dft", "known_error": "In our tests on ten faces, ionisation energies were on average 0.4 eV off in HSE06 and 0.8 in r²SCAN, and up to 1.1 and 1.7 too low (MgO), and seven faces' affinities 0.3 and 0.4 eV off on average, and up to 0.9 and 1.2; the surface energy is untested."}, "notes": ["Layers, chains or molecules can stay where the learned potential left them, with forces under the limit, so the outer atoms' moves are unsure.", "The cut isn't flat, but goes round some atoms.", "The slab is bare and stoichiometric. A learned potential (PET-OMat) chose its cut and starting positions, from which r²SCAN+rVV10 relaxed it, with its middle held. A reconstruction may have been missed.", "The remaining notes are on the crystal's structure and ground state.", "The gap in r²SCAN+rVV10 is typically 20 to 30% too narrow, by our tests."], "values": {"surface_energy_J_per_m2": 0.42, "ionisation_energy_eV": 5.77, "electron_affinity_eV": 0.62, "ionisation_energy_hse06_eV": 6.57, "electron_affinity_hse06_eV": 0.12, "tensile_surface_stress_averaged_over_directions_N_per_m": 0.0, "outer_atoms_move_out_from_slab_middle_A": {"H": -0.23}}, "structure": {"cell": {"a": 6.07, "b": 7.18, "c": 8.918, "alpha": 103.93, "beta": 91.16, "gamma": 100.55}, "sites": [["Li", "2i", 0.1472, 0.3957, 0.395], ["Li", "2i", 0.1608, 0.0025, 0.7727], ["H", "2i", 0.0984, 0.2337, 0.1085], ["H", "2i", 0.1371, 0.7062, 0.8523], ["H", "2i", 0.1344, 0.5829, 0.1282], ["H", "2i", 0.2226, 0.1633, 0.5191], ["H", "2i", 0.2565, 0.9187, 0.1267], ["H", "2i", 0.4497, 0.3071, 0.5526], ["H", "2i", 0.4684, 0.4872, 0.1985], ["H", "2i", 0.4582, 0.0728, 0.3495], ["C", "2i", 0.1028, 0.7469, 0.3566], ["C", "2i", 0.2496, 0.6754, 0.2253], ["C", "2i", 0.3807, 0.8447, 0.1669], ["C", "2i", 0.4948, 0.2369, 0.9741], ["O", "2i", 0.0096, 0.1282, 0.6586], ["O", "2i", 0.0128, 0.7554, 0.812], ["O", "2i", 0.1002, 0.6702, 0.4693], ["O", "2i", 0.2851, 0.1837, 0.9679], ["O", "2i", 0.3381, 0.2349, 0.4668], ["O", "2i", 0.3872, 0.5641, 0.2811], ["O", "2i", 0.3858, 0.6446, 0.9132], ["O", "2i", 0.4654, 0.0236, 0.7185]], "relaxed_in": "r²SCAN+rVV10", "starting_structure": "a measured one from the Crystallography Open Database", "slab": {"atoms": 132, "thickness_A": 20.5, "surface_cell": {"a": 6.07, "b": 8.92, "gamma": 88.8}}}, "ground_state": {"method": "r²SCAN+rVV10", "program": "dft", "energy_above_hull_meV_per_atom": 91, "magnetic_order": "none"}, "notes_on_the_results": {"notes": ["The cut breaks 3.7 Li–O (1.95 Å) bonds per nm², besides 3.7 H···O (1.65 Å) hydrogen bonds, for the two new faces together."]}, "run_times": {"this_property": ["The learned potential PET-OMat, first guess at the structure, which DFT may not use (44 atoms): 16 s on 4 vCPUs (Intel Xeon).", "The learned potential PET-OMat, screening and relaxations of candidate slabs, 5 runs: from 12 s (at most 128 atoms) to 18 min (at most 200 atoms, 1 face) on 16 vCPUs, summing to 59 min.", "r²SCAN+rVV10 relaxation in a fixed cell, 7 runs (cell with vacuum): from 31 s (88 atoms, 6 k-points, 9 steps) to 3.9 min (264 atoms, 3 k-points, 13 steps) on 16 vCPUs, summing to 10 min.", "r²SCAN+rVV10 single point, 13 runs: from 8 s (44 atoms, 36 k-points) to 82 s (264 atoms, 8 k-points, cell with vacuum) on 16 vCPUs, summing to 6.9 min.", "r²SCAN+rVV10 single point with band energies, 5 runs: from 5 s (44 atoms, 24 k-points, bands at 1 k-point) to 2.4 min (220 atoms, 6 k-points, bands at 17 k-points, cell with vacuum) on 16 vCPUs, summing to 5.6 min.", "HSE06 single point with band energies (44 atoms, 18 k-points, bands at 3 k-points): 28 s on 16 vCPUs (AMD EPYC).", "HSE06 single point, 3 runs (cell with vacuum): from 28 s (88 atoms, 4 k-points) to 1.9 min (176 atoms, 2 k-points) on 16 vCPUs, summing to 3.6 min.", "Together these used 23 vCPU-hours.", "These runs were for 4 cuts of its faces together."]}}